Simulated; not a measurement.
{"formula": "PbPa2O6", "space_group": "P-3m1", "property": "band gap", "method": {"name": "HSE06, without phonons or spin–orbit coupling, but for the values that name the coupling", "program": "dft", "known_error": "In our three tests on gaps that end in an empty f level, HSE06 without spin–orbit coupling lay 0 to 1.1 eV above the measured optical gap."}, "notes": ["HSE06's band edges were sought on its k-mesh, at points where the ground state's bands lie at or near their edges, and where its own levels pointed to a narrower gap. So a place that symmetry doesn't fix is usually taken from those bands, and is only rough.", "The change that spin–orbit coupling makes to the gap is from HSE06 made self-consistent with it.", "Coordinates of k are in the reciprocal axes of the conventional cell.", "The remaining notes are on the crystal's structure and ground state.", "Few compounds of Pa have been made, so a missing competing phase is likelier than usual."], "structure": {"cell": {"a": 3.921, "c": 9.657}, "sites": [["Pb", "1a", 0, 0, 0], ["Pa", "2d", "1/3", "2/3", 0.3384], ["O", "2c", 0, 0, 0.2936], ["O", "2d", "1/3", "2/3", 0.127], ["O", "2d", "1/3", "2/3", 0.5751]], "relaxed_in": "r²SCAN", "starting_structure": "a guess, made by putting other elements into another crystal's structure, and relaxing or resizing it with learned potentials"}, "values": {"band_gap_eV": 3.8, "gap_type": "indirect, but nearly direct", "valence_top_at": "H", "conduction_bottom_at": "near k = (0.22, 0.22, 0.47)", "least_direct_gap_eV": 3.82, "least_direct_gap_at": "H", "band_gap_with_spin_orbit_eV": 3.53, "gap_type_with_spin_orbit": "direct, or nearly so", "least_direct_gap_with_spin_orbit_eV": 3.53}, "ground_state": {"method": "r²SCAN", "program": "dft", "energy_above_hull_meV_per_atom": 0, "band_gap_eV": 2.68, "band_gap_with_spin_orbit_eV": 2.39, "magnetic_order": "none"}, "run_times": {"this_property": ["HSE06 single point with band energies, 2 runs (9 atoms): 19 s (36 k-points, bands at 2 k-points) and 23 s (72 k-points, bands at 1 k-point) on 16 vCPUs (AMD EPYC).", "HSE06+SOC single point with band energies (9 atoms, 36 k-points, bands at 2 k-points): 2.1 min on 16 vCPUs (Intel Xeon).", "Together these used 45 vCPU-minutes."]}}